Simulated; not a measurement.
{"formula": "Co2Rh9Ir", "space_group": "P4/mmm", "property": "magnetic ground state among collinear orders", "method": {"name": "r²SCAN", "program": "dft", "known_error": "On metals of V to Ni other than oxides and halides in our tests, it told rightly whether a magnet has a net moment or is an antiferromagnet in 82 of 96, made strong magnets' net moments 14% too large on average, and gave moments to 13 of 22 that have no magnetic order. Its competing phases and elements may have used any of our builds. Put on one zero, their energies agreed within 0.13 meV per atom in nine of ten, but about one magnetic run in fifty ended in another state."}, "notes": ["The moments are spins alone, and a site's is that within a sphere whose radius is about 0.4 of its atom's shortest bond.", "A label such as Rh2 counts that element's sites, in the structure's order.", "The values with spin–orbit coupling rest on a further run, with no atom moved and the spins started along c. All the others leave it out.", "r²SCAN puts the magnetic metals Cr, Fe and Co too low in energy beside many of their compounds, so one that has been made can seem unstable, most of all where that element is among its competing phases.", "Plain r²SCAN's moments in the antiferromagnetic metals that we tested were about right where the measured ones are large, but 1 to 2 μB too high where those are about 2 μB or less. Plain r²SCAN also gives moments, small or large, to many metals that have no magnetic order."], "caution": "Some of these results are doubtful; see the notes after them.", "structure": {"cell": {"a": 3.79, "c": 11.238}, "sites": [["Co", "2g", 0, 0, 0.3379], ["Rh", "1c", 0.5, 0.5, 0], ["Rh", "2e", 0, 0.5, 0.5], ["Rh", "2h", 0.5, 0.5, 0.3339], ["Rh", "4i", 0, 0.5, 0.1697], ["Ir", "1a", 0, 0, 0]], "relaxed_in": "r²SCAN", "starting_structure": "a calculated one from the Alexandria database"}, "values": {"magnetic_order": "antiferromagnetic", "kind_of_order_is_decided_in_this_method": true, "net_moment_μB_per_formula_unit": 0.0, "site_moments_μB": {"Co": [2.23, -2.23], "Rh2": [0.59, -0.59], "Rh3": [0.36, -0.36], "Rh4": [0.25, -0.25]}, "with_spin_orbit": {"sizes_of_spin_moments_μB": {"Co": 2.23, "Rh": {"from": 0.0, "to": 0.59}}}, "without_it_on_the_same_k_points": {"sizes_of_spin_moments_μB": {"Co": 2.23, "Rh": {"from": 0.0, "to": 0.59}}}, "list_of_orders": [{"order": "the ground state's order (spins opposed in none of the Co–Co pairs at 3.66 Å, none at 3.79 Å and all at 7.59 Å)", "energy_meV_per_magnetic_atom": -6.2}, {"order": "parallel spins", "energy_meV_per_magnetic_atom": 0}, {"order": "spins opposed in none of the Co–Co pairs at 3.66 Å, 1/4 at 3.79 Å and none at 7.59 Å", "energy_meV_per_magnetic_atom": 23}, {"order": "spins opposed in all of the Co–Co pairs at 3.66 Å, half at 3.79 Å and none at 7.59 Å", "energy_meV_per_magnetic_atom": 34}]}, "ground_state": {"method": "r²SCAN", "program": "dft", "energy_above_hull_meV_per_atom": 32}, "notes_on_the_results": {"notes": ["By their coarse meshes of k-points, the list's energies can be several meV off.", "Spins are parallel out to 6.48 Å, and opposed in 1/5 of the Co–Co pairs at 7.58 Å and in none at 8.41 Å. The spins form (001) layers 3.6 to 7.6 Å apart, two up and two down.", "This is the lowest state found from 15 collinear starts. The list's distances and energies, per Co, are from rougher runs with fewer k-points, on the structure relaxed from parallel spins. With the two compared states relaxed and with the full k-points, this state lies 4.8 meV per Co below parallel spins. The list leaves out further states, from +46 up."]}}